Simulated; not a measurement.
{"formula": "Ca2ScRuO6", "space_group": "P2_1/c", "property": "surface energy and band edges", "of": {"face": "(1 0 -1)", "termination": "O, with O at 0.10 Å and O at 0.64 Å beneath it as cut"}, "method": {"name": "r²SCAN on a slab, with HSE06 for the band edges that are marked so", "program": "dft", "known_error": "Magnets with a gap are untested, and on ten faces of other crystals ionisation energies were on average 0.8 eV too low in r²SCAN and 0.4 eV off in HSE06, and up to 1.7 and 1.1 too low."}, "notes": ["The slab was started in the crystal's magnetic order, and no other was tried at the face.", "The moments are sizes, for each element's outermost atoms, however deep those lie. Each is within a sphere whose radius is about 0.4 of its atom's shortest bond, so a change in that bond at the face changes the value by that alone.", "The cut breaks 13.8 Ca–O (2.33 to 2.59 Å), 4.6 Ru–O (1.95 Å) and 4.6 Sc–O (2.09 Å) bonds per nm², for the two new faces together.", "The slab's atoms weren't shaken in DFT, so any distortion that orders the orbitals at the face may have been missed. In our tests with a U on six faces whose ions have a choice of orbitals, shaking lowered two surface energies, by 12 and 23%.", "The slab is bare and stoichiometric. A learned potential (PET-OMat) chose its cut and starting positions, from which r²SCAN relaxed it, with its middle held. A reconstruction may have been missed.", "The remaining notes are on the crystal's structure and ground state.", "r²SCAN can choose the wrong magnetic order, or give one to a crystal that really has none."], "caution": "The crystal's structure or ground state is in some doubt; see the notes after the results.", "structure": {"cell": {"a": 5.436, "b": 5.6, "c": 9.466, "beta": 124.83}, "sites": [["Ca", "4e", 0.2629, 0.0534, 0.7497], ["Sc", "2a", 0, 0, 0], ["Ru", "2d", 0.5, 0, 0.5], ["O", "4e", 0.1656, 0.0298, 0.2589], ["O", "4e", 0.2586, 0.6962, 0.0476], ["O", "4e", 0.358, 0.2127, 0.0504]], "relaxed_in": "r²SCAN", "starting_structure": "a calculated one from the Alexandria database", "slab": {"atoms": 60, "thickness_A": 16.3, "surface_cell": {"a": 5.6, "b": 7.77, "gamma": 90.0}}}, "values": {"surface_energy_J_per_m2": 1.47, "ionisation_energy_eV": 5.47, "electron_affinity_eV": 4.49, "ionisation_energy_hse06_eV": 6.43, "electron_affinity_hse06_eV": 4.18, "gap_at_face_eV": 0.98, "tensile_surface_stress_averaged_over_directions_N_per_m": 1.6, "outer_atoms_move_out_from_slab_middle_A": {"O": -0.24}, "moment_within_spheres_of_topmost_atoms_μB": {"Ru": 1.36}, "their_moment_within_spheres_in_the_crystal_μB": {"Ru": 1.57}}, "ground_state": {"method": "r²SCAN", "program": "dft", "energy_above_hull_meV_per_atom": 0, "magnetic_order": "antiferromagnetic"}, "notes_on_the_results": {"notes": ["The remaining notes are on the crystal's structure and ground state.", "Without a U, the gap in r²SCAN of a compound with moments on an open d shell can be several times too narrow.", "The ground state leaves out spin–orbit coupling, which is strong on Ru, and can change or remove the moments, and with them the order and any gap."]}, "run_times": {"this_property": ["The learned potential PET-OMat, first guess at the structure, which DFT may not use (20 atoms): 11 s on 4 vCPUs (Intel Xeon).", "The learned potential PET-OMat, screening and relaxations of candidate slabs, 3 runs (at most 96 atoms): from 2.0 min (1 face) to 4.7 min (14 faces) on 16 vCPUs, summing to 9.2 min.", "r²SCAN single point, 13 runs (spin-polarised): from 28 s (40 atoms, 9 k-points, cell with vacuum) to 5.1 min (60 atoms, 70 k-points, cell with vacuum) on 16 vCPUs (AMD EPYC), summing to 21 min.", "r²SCAN single point, 4 runs (spin-polarised): from 75 s (20 atoms, 168 k-points) to 4.9 min (40 atoms, 36 k-points, cell with vacuum) on 4 vCPUs (Intel Xeon), summing to 9.7 min.", "r²SCAN relaxation in a fixed cell, 9 runs (spin-polarised, cell with vacuum): from 64 s (40 atoms, 12 k-points, 6 steps) to 5.1 min (60 atoms, 35 k-points, 6 steps) on 16 vCPUs (AMD EPYC), summing to 19 min.", "r²SCAN single point with band energies, 6 runs (spin-polarised): from 8 s (20 atoms, 36 k-points, bands at 1 k-point) to 7.0 min (60 atoms, 70 k-points, bands at 29 k-points, cell with vacuum) on 16 vCPUs (AMD EPYC), summing to 17 min.", "HSE06 single point with band energies (20 atoms, 36 k-points, bands at 4 k-points, spin-polarised): 48 s on 16 vCPUs (AMD EPYC).", "HSE06 single point, 4 runs (40 atoms, spin-polarised, cell with vacuum): from 2.4 min (9 k-points) to 3.6 min (12 k-points) on 16 vCPUs (AMD EPYC), summing to 12 min.", "Together these used 22 vCPU-hours.", "These runs were for 4 cuts of its faces together."]}}